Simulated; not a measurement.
{"formula": "Gd2OSe2", "space_group": "Pnma", "property": "electronic permittivity and Born charges", "method": {"name": "HSE06 perturbation theory, with the ions held, on the structure from r²SCAN, in its magnetic order", "program": "dft", "known_error": "In our tests of HSE06 on 15 magnetic insulators, beside four in which it gave no value or didn't finish, the electronic permittivity was typically 6% from the measured one, and no crystal's mean error was much over 10%, except in two compounds of Eu, whose values were 20 and 51% too high."}, "notes": ["The indices and the reflectance, at normal incidence, hold well below the gap and above the vibrations, and the polarisability is by Clausius and Mossotti's relation. A single permittivity is a mean over directions, and the single index and the reflectance follow from the mean electronic permittivity. The principal indices are listed lowest first, and the birefringence is their spread.", "Tensors have x along a and y in the plane of a and b, and a Born tensor is that of the atom at its site's listed position, with a row for each direction of the field. An element's sites are numbered in the structure's order.", "The structure's stability wasn't tested in HSE06.", "The remaining notes are on the crystal's structure and ground state.", "The gap in r²SCAN is typically 20 to 30% too narrow, by our tests.", "r²SCAN can choose the wrong magnetic order, or give one to a crystal that really has none."], "caution": "Some of these results are doubtful; see the notes after them.", "structure": {"cell": {"a": 16.209, "b": 3.962, "c": 7.074}, "sites": [["Gd", "4c", 0.0387, 0.25, 0.198], ["Gd", "4c", 0.1609, 0.25, 0.7593], ["O", "4c", 0.0304, 0.25, 0.8726], ["Se", "4c", 0.3196, 0.25, 0.5513], ["Se", "4c", 0.4012, 0.25, 0.0116]], "relaxed_in": "r²SCAN", "starting_structure": "a measured one from the Crystallography Open Database"}, "values": {"electronic_permittivity": 6.09, "refractive_index": 2.47, "principal_refractive_indices": [2.352, 2.522, 2.526], "birefringence": 0.174, "reflectance_below_the_gap": 0.179, "electronic_polarisability_Å3_per_formula_unit": 17.1, "electronic_permittivity_tensor": [[5.53, 0, 0], [0, 6.38, 0], [0, 0, 6.36]], "born_charges_e": [{"site": "Gd1", "mean": 4.12, "tensor": [[3.54, 0, -0.2], [0, 4.35, 0], [-0.12, 0, 4.46]]}, {"site": "Gd2", "mean": 3.97, "tensor": [[3.79, 0, -0.04], [0, 4.26, 0], [-0.2, 0, 3.87]]}, {"site": "O", "mean": -3.09, "tensor": [[-3.2, 0, 0.1], [0, -3.05, 0], [0.15, 0, -3.02]]}, {"site": "Se1", "mean": -2.55, "tensor": [[-2.29, 0, 0.32], [0, -2.76, 0], [0.22, 0, -2.6]]}, {"site": "Se2", "mean": -2.45, "tensor": [[-1.84, 0, 0.31], [0, -2.79, 0], [0.51, 0, -2.71]]}]}, "ground_state": {"method": "r²SCAN", "program": "dft", "energy_above_hull_meV_per_atom": 0, "magnetic_order": "antiferromagnetic"}, "notes_on_the_results": {"notes": ["Those differ slightly, which adds to the error of any difference between the runs, and can by itself fail a check.", "The field's first k-mesh was too coarse, so HSE06's response is from a finer one.", "The remaining notes are on the crystal's structure and ground state.", "An estimate puts this formula's other structure higher. It rests on a stored DFT result in the DFT code's r²SCAN+rVV10, shifted by a fit to the scale of the DFT code's r²SCAN. Only the shift depends on a structure that a learned potential relaxed."]}, "run_times": {"this_property": ["HSE06 single point (20 atoms, 12 k-points, spin-polarised): 65 s on 16 vCPUs (AMD EPYC).", "HSE06 DFPT permittivity and Born charges with their ground state (20 atoms, 12 k-points, spin-polarised): 42 min on 32 vCPUs (AMD EPYC).", "PBEsol single point (20 atoms, 24 k-points, spin-polarised): 32 s on 4 vCPUs (AMD EPYC).", "PBEsol single point (20 atoms, 100 k-points, spin-polarised): 24 s on 16 vCPUs (AMD EPYC).", "PBEsol single point with band energies, 2 runs (20 atoms, 100 k-points, spin-polarised): 26 s (bands at 12 k-points) and 43 s (bands at 51 k-points) on 16 vCPUs (AMD EPYC).", "PBEsol DFPT permittivity and Born charges with their ground state (20 atoms, 12 k-points, spin-polarised): 3.2 min on 16 vCPUs (AMD EPYC).", "PBEsol DFPT permittivity and Born charges with their ground state (20 atoms, 48 k-points, further k-points of its own for the field's response, spin-polarised): 7.7 min on 16 vCPUs (AMD EPYC).", "HSE06 DFPT permittivity and Born charges with their ground state (20 atoms, 40 k-points, further k-points of its own for the field's response, spin-polarised): 63 min on 32 vCPUs (AMD EPYC).", "Together these used 59 vCPU-hours."]}}